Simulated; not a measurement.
{"formula": "Cu2NiO4", "space_group": "C2/m", "property": "phonon spectrum", "method": {"name": "harmonic phonons by finite displacements in r²SCAN+U", "program": "Our DFT code for the forces and phonopy 4.13 for the interpolation, with our own scripts for the force constants and sums", "known_error": "In our tests of r²SCAN, 11 of 136 crystals with a measured structure had an imaginary mode, and in 7 crystals whose lowest mode was at 20i to 73i cm⁻¹, VASP's lay within 9 cm⁻¹ of it."}, "notes": ["The force constants are from frozen waves at 6 distinct wavevectors, on a superlattice that is at least 10 Å across.", "The LO–TO splitting is from Born charges and ε∞ found by perturbation theory in our DFT code with PBEsol+U, on the crystal as relaxed in PBEsol+U, with a U of 6.2 eV on Ni, so the longitudinal modes and the highest frequency are less sure than the rest.", "The optical frequencies at Γ are without the shift of the longitudinal modes.", "The zone's boundary is listed only where a wave doubles the cell.", "The dispersion's lines are in the reciprocal axes of the conventional cell, and run from Γ up to the wave that doubles the primitive cell. A point with * is interpolated, which is least sure for the lowest branches, and can make a real mode imaginary. At ζ = 0 the longitudinal modes have their shift for that direction. A mode with * that lies below the lowest calculated one may be the interpolation's own error.", "A negative frequency is an imaginary one.", "Wavevectors q are in the reciprocal axes of the conventional cell.", "The remaining notes are on the crystal's structure and ground state.", "r²SCAN binds monovalent Cu in oxides too weakly against divalent Cu and the metal, by about 0.1 eV for each Cu atom in our test against measurement. So it makes Cu₂O unstable against CuO and Cu, though the real one is stable.", "In our tests on oxides of divalent Mn or Ni, the gap in r²SCAN with a U was mostly too narrow, by up to 1.8 eV.", "r²SCAN+U can choose the wrong magnetic order, or give one to a crystal that really has none.", "With a U, an order of the d orbitals can distort a crystal far more than it really does."], "caution": "Some of these results are doubtful; see the notes after them.", "structure": {"cell": {"a": 11.496, "b": 5.357, "c": 5.414, "beta": 114.32}, "sites": [["Cu", "2a", 0, 0, 0], ["Cu", "2c", 0, 0, 0.5], ["Cu", "4e", 0.25, 0.25, 0], ["Ni", "4i", 0.3763, 0, 0.608], ["O", "4i", 0.2475, 0, 0.2261], ["O", "4i", 0.2575, 0, 0.7773], ["O", "8j", 0.0006, 0.2315, 0.7498]], "relaxed_in": "r²SCAN+U (U = 2.4 eV on Ni)", "starting_structure": "a calculated one from the Alexandria database"}, "values": {"has_imaginary_modes": true, "most_imaginary_frequency_cm-1": -103, "most_imaginary_at": "q = (1/2, 1/2, 0)", "highest_frequency_cm-1": 706, "optical_frequencies_at_gamma_cm-1": [-95, 88, 110, 137, 153, 153, 154, 162, 194, 198, 215, 243, 252, 265, 269, 279, 314, 355, 359, 366, 377, 409, 433, 453, 476, 516, 522, 564, 579, 586, 594, 613, 618, 628, 644, 658, 666, 669, 687], "highest_longitudinal_frequency_at_gamma_cm-1": 695, "frequencies_at_zone_boundary_cm-1": {"q = (1/2, 1/2, 0)": [-103, 75, 78, 89, 99, 108, 134, 163, 163, 169, 185, 193, 194, 203, 248, 253, 278, 298, 305, 316, 318, 333, 338, 353, 399, 420, 479, 526, 528, 541, 561, 591, 598, 602, 605, 613, 622, 624, 634, 674, 682, 698], "q = (0, 0, 1/2)": [-95, 45, 85, 88, 89, 113, 154, 155, 160, 164, 167, 189, 198, 211, 255, 263, 264, 268, 290, 308, 339, 341, 350, 376, 396, 415, 461, 512, 526, 549, 581, 583, 600, 605, 608, 611, 618, 628, 638, 669, 669, 706], "q = (1, 0, 0)": [-93, -26, 63, 70, 101, 102, 106, 137, 160, 181, 183, 185, 199, 214, 255, 257, 259, 270, 279, 307, 352, 363, 365, 375, 428, 448, 457, 467, 514, 523, 568, 576, 587, 598, 614, 616, 628, 643, 665, 667, 667, 689], "q = (1, 0, 1/2)": [-62, -45, 74, 95, 99, 108, 154, 155, 161, 167, 178, 189, 203, 209, 254, 259, 261, 287, 292, 328, 339, 340, 344, 376, 380, 418, 461, 517, 523, 547, 580, 592, 598, 602, 607, 608, 617, 629, 640, 666, 672, 704], "q = (1/2, 1/2, 1/2)": [-18, 48, 103, 108, 117, 130, 154, 157, 179, 183, 186, 188, 209, 217, 244, 255, 260, 266, 293, 303, 325, 331, 360, 364, 374, 376, 532, 534, 538, 548, 586, 590, 606, 606, 621, 626, 630, 634, 634, 638, 650, 650]}, "dispersion_cm-1": {"(ζ, 0, 0)": {"ζ = 0": [-95, 0, 0, 0, 88, 110, 137, 153, 153, 154, 162, 194, 198, 216, 243, 252, 265, 269, 279, 333, 355, 359, 366, 377, 419, 437, 453, 476, 516, 522, 564, 579, 586, 594, 614, 618, 628, 644, 662, 666, 670, 688], "ζ = 1/2*": [-93, -21, 37, 60, 83, 105, 130, 142, 157, 165, 174, 196, 196, 215, 247, 253, 263, 269, 279, 327, 350, 361, 366, 376, 424, 443, 454, 472, 515, 523, 567, 578, 584, 597, 615, 617, 628, 643, 664, 665, 669, 688], "ζ = 1": [-93, -26, 63, 70, 101, 102, 106, 137, 160, 181, 183, 185, 199, 214, 255, 257, 259, 270, 279, 307, 352, 363, 365, 375, 428, 448, 457, 467, 514, 523, 568, 576, 587, 598, 614, 616, 628, 643, 665, 667, 667, 689]}, "(0, ζ, 0)": {"ζ = 0": [-81, 0, 0, 0, 88, 110, 137, 153, 153, 155, 162, 198, 203, 215, 243, 252, 265, 269, 279, 314, 355, 359, 366, 378, 409, 433, 453, 476, 516, 522, 570, 579, 586, 595, 613, 628, 643, 644, 658, 669, 684, 687], "ζ = 1/2*": [-104, 76, 80, 93, 100, 104, 132, 161, 165, 169, 186, 191, 195, 203, 250, 253, 278, 303, 306, 311, 315, 334, 335, 355, 401, 419, 479, 527, 527, 541, 561, 592, 598, 603, 603, 613, 622, 624, 634, 675, 680, 699], "ζ = 1": [-93, -26, 63, 70, 101, 102, 106, 137, 160, 181, 183, 185, 199, 214, 255, 257, 259, 270, 279, 307, 352, 363, 365, 375, 428, 448, 457, 467, 514, 523, 568, 576, 587, 598, 614, 616, 628, 643, 665, 667, 667, 689]}, "(0, 0, ζ)": {"ζ = 0": [-95, 0, 0, 0, 88, 110, 137, 153, 153, 154, 163, 194, 198, 218, 243, 252, 265, 269, 279, 318, 355, 360, 366, 377, 410, 433, 453, 476, 516, 522, 564, 579, 586, 594, 618, 628, 644, 644, 660, 666, 673, 691], "ζ = 1/4*": [-81, -50, 31, 78, 119, 125, 127, 150, 157, 167, 181, 183, 190, 211, 217, 260, 262, 270, 311, 315, 341, 346, 365, 372, 405, 422, 465, 478, 530, 533, 573, 584, 589, 591, 616, 619, 633, 647, 653, 662, 667, 698], "ζ = 1/2": [-95, 45, 85, 88, 89, 113, 154, 155, 160, 164, 167, 189, 198, 211, 255, 263, 264, 268, 290, 308, 339, 341, 350, 376, 396, 415, 461, 512, 526, 549, 581, 583, 600, 605, 608, 611, 618, 628, 638, 669, 669, 706]}}, "density_of_states": {"bin_width_cm-1": 40, "percent_of_modes": [1, 3, 7, 7, 11, 5, 4, 7, 7, 4, 2, 2, 3, 5, 8, 11, 8, 2], "percent_imaginary": 2.6}, "mean_frequency_cm-1": null, "zero_point_energy_meV_per_atom": null, "vibrational_entropy_J_per_K_mol_atoms": null, "isochoric_heat_capacity_J_per_K_mol_atoms": null}, "ground_state": {"method": "r²SCAN+U", "program": "our DFT code", "energy_above_hull_meV_per_atom": 98, "magnetic_order": "antiferromagnetic"}, "notes_on_the_results": {"notes": ["There are imaginary modes at 6 of the 6 wavevectors that were calculated. The lowest calculated mode is 103i cm⁻¹ at q = (1/2, 1/2, 0). It has 46% of its kinetic energy on Cu, 29% on O and 25% on Ni. So the crystal would distort at 0 K, unless zero-point motion prevents it. Heat can make such a structure stable, which harmonic phonons can't show.", "The sums over the modes don't count as values, since they need every mode to be real. With every imaginary mode, which is 2.6% of all, taken as a real one of the same size, the sums over the zone give a mean frequency of 365 cm⁻¹, a zero-point energy of 67.8 meV per atom, and at 298 K an entropy of 19.9 and a heat capacity of 18.8 J/(K·mol of atoms).", "The forces are those of its calculated antiferromagnetic order at 0 K.", "Its d or f orbitals are ordered, and how its modes split depends on which of their states the search found.", "The remaining notes are on the crystal's structure and ground state.", "The crystal's relaxation began in space group I4_1/amd with 14 atoms in the primitive cell, and didn't keep that symmetry.", "Another structure of this formula, one from the Materials Project in space group C2/c, lies 22 meV per atom below the crystal."]}, "run_times": {"this_property": ["Our DFT code, r²SCAN+U single point, 119 runs (spin-polarised): from 94 s (28 atoms, 192 k-points) to 8.2 min (56 atoms, 96 k-points) on 16 vCPUs (AMD EPYC), summing to 9.3 h.", "Our DFT code, PBEsol+U single point, 2 runs (28 atoms, 30 k-points, spin-polarised): 19 to 39 s each on 4 vCPUs (AMD EPYC).", "Our DFT code, PBEsol+U single point, 2 runs (28 atoms, spin-polarised): 23 s (144 k-points) and 24 s (160 k-points) on 16 vCPUs (AMD EPYC).", "Our DFT code, PBEsol+U search for the lowest filling of the orbitals (28 atoms, 12 k-points, spin-polarised, light settings): 1.7 min on 4 vCPUs (AMD EPYC).", "Our DFT code, PBEsol+U relaxation (28 atoms, 72 k-points, spin-polarised, 8 steps): 45 s on 16 vCPUs (AMD EPYC).", "Our DFT code, PBEsol+U single point with band energies, 3 runs (28 atoms, 144 k-points, spin-polarised): from 23 s (bands at 42 k-points) to 49 s (bands at 142 k-points) on 16 vCPUs (AMD EPYC), summing to 97 s.", "Our DFT code, PBEsol+U DFPT permittivity and Born charges with their ground state (28 atoms, 144 k-points, 384-point k-mesh for the field's response in a reduced basis, spin-polarised): 23 min on 32 vCPUs (Intel Xeon).", "phonopy, phonon spectrum and thermal properties from given force constants (14 atoms): 8 s on 4 vCPUs (AMD EPYC).", "phonopy, phonon density of states from given force constants (14 atoms): 4 s on 4 vCPUs (AMD EPYC).", "phonopy, phonon dispersion from given force constants (14 atoms): 1 s on 4 vCPUs (AMD EPYC).", "Together these used 162 vCPU-hours."]}}